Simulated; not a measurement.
{"formula": "Rb4Y3ScTe8", "space_group": "R-3m", "property": "relaxed structure and formation energy", "method": {"name": "r²SCAN+rVV10", "program": "dft"}, "notes": ["A learned potential took the relaxation's first steps, and DFT finished it. No distortion of lower symmetry was looked for, except any that an order of spins or orbitals brings, so the crystal may be unstable against one.", "The values with spin–orbit coupling rest on a further run, with no atom moved. All the others leave it out.", "The hull is built from a list of measured and predicted phases of these elements, in the same method. Most of those were relaxed by a learned potential and then loosely by DFT, which in a few left the potential's cell as it was.", "In our tests the cohesive energies of 22 transition metals missed by 0.4 eV per atom on average, and a compound carries its elements' errors in proportion.", "A label such as Rb1 counts that element's sites, in the structure's order.", "The formation energy is relative to bcc Rb, hcp Y (ferromagnetic in r²SCAN+rVV10, unlike the real metal; the moments lower that metal by about 40 meV per Y atom), hcp Sc (ferromagnetic in r²SCAN+rVV10, unlike the real metal; the moments lower that metal by about 40 meV per Sc atom) and trigonal Te.", "Our list of phases has no other structure of this formula, so none was compared.", "The gap in r²SCAN+rVV10 is typically 20 to 30% too narrow, by our tests.", "With spin–orbit coupling a gap in r²SCAN+rVV10 is usually too narrow, so it needn't be nearer the real one than the gap without."], "caution": "Some of these results are doubtful; see the notes after them.", "values": {"formation_energy_eV_per_atom": -1.608, "energy_above_hull_meV_per_atom": 6, "cohesive_energy_eV_per_atom": 4.15, "band_gap_eV": 1.43, "density_g_per_cm3": 4.82, "volume_Å3_per_atom": 36.04, "magnetic_order": "none", "formation_energy_with_spin_orbit_eV_per_atom": -1.6, "band_gap_with_spin_orbit_eV": 1.15, "dimensions_of_bonding": 3, "is_polar": false, "nearest_neighbours_Å": {"Sc–Te": 3.0, "Y–Te": 3.09, "Rb–Te": 3.58}, "neighbours": {"Rb1": "6 Te at 3.67 Å [RbTe₆ octahedron, angles 77 to 103°]", "Rb2": "6 Te (2 at 3.58 and 4 at 3.59 Å) [RbTe₆ octahedron, angles 74 to 106°]", "Y": "6 Te at 3.09 Å [YTe₆ octahedron, angles 85 to 95°]", "Sc": "6 Te at 3.00 Å [ScTe₆ octahedron]", "Te1": "3 Y at 3.09 Å and 3 Rb at 3.58 Å", "Te2": "1 Sc at 3.00 Å, 2 Y at 3.09 Å and 3 Rb (2 at 3.59 and 1 at 3.67 Å)"}, "lowest_mixture_of_other_formulas": [{"formula": "RbYTe2", "space_group": "R-3m", "share_of_atoms": 0.75, "formation_energy_eV_per_atom": -1.66, "structure_is_by_analogy": true}, {"formula": "RbScTe2", "space_group": "R-3m", "share_of_atoms": 0.25, "formation_energy_eV_per_atom": -1.474, "structure_is_by_analogy": true}], "energy_above_that_mixture_meV_per_atom": 6}, "structure": {"cell": {"a": 8.889, "c": 25.277}, "sites": [["Rb", "3a", 0, 0, 0], ["Rb", "9e", 0.5, 0, 0], ["Y", "9d", 0.5, 0, 0.5], ["Sc", "3b", 0, 0, 0.5], ["Te", "6c", 0, 0, 0.2345], ["Te", "18h", 0.1616, 0.8384, 0.566]], "relaxed_in": "r²SCAN+rVV10", "before_relaxation": {"source": "a calculated one from the Alexandria database", "space_group": "R-3m", "cell": {"a": 8.969, "c": 25.611}, "sites": [["Rb", "3a", 0, 0, 0], ["Rb", "9e", 0.5, 0, 0], ["Y", "9d", 0.5, 0, 0.5], ["Sc", "3b", 0, 0, 0.5], ["Te", "6c", 0, 0, 0.2337], ["Te", "18h", 0.1615, 0.8385, 0.5651]]}}, "notes_on_the_results": {"notes": ["Through its 6 Te, Y shares edges with 4 Y and 2 Sc. Through its 6 Te, Sc shares edges with 6 Y. That count leaves out Rb.", "No moments survive from a start with parallel spins.", "Whether the band gap is direct is left open, since the calculated cell is nearly 4 copies of a smaller one, whose bands it folds together."], "on_the_method": {"known_error": "On compounds with a large volume per atom in our tests, it missed measured formation enthalpies by 0.06 eV per atom and volumes by 1.7% on average. Its competing phases and elements may have used any of our builds. Put on one zero, their energies agreed within 0.13 meV per atom in nine of ten, but about one magnetic run in fifty ended in another state."}}, "run_times": {"relaxation_and_ground_state": ["The learned potential PET-MAD, first guess at the structure, which DFT may not use (16 atoms): 8 s on 4 vCPUs (AMD EPYC).", "r²SCAN+rVV10 single point, 2 runs (16 atoms, 16 k-points): 20 s and 27 s (spin-polarised) on 4 vCPUs (Intel Xeon).", "r²SCAN+rVV10 relaxation, 2 runs (16 atoms): 6 s (108 k-points, 2 steps) and 15 s (16 k-points, 6 steps) on 16 vCPUs.", "r²SCAN+rVV10 single point with band energies (16 atoms, 16 k-points, bands at 28 k-points): 9 s on 16 vCPUs (Intel Xeon).", "r²SCAN+rVV10 single point with band energies (16 atoms, 16 k-points, bands at 3 k-points): 22 s on 4 vCPUs (Intel Xeon).", "r²SCAN+rVV10+SOC single point with band energies, 2 runs (16 atoms, 16 k-points): 11 s (with a search for the band edges over many further k-points) and 14 s (bands at 7 k-points) on 16 vCPUs (Intel Xeon).", "Together these used 20 vCPU-minutes."]}}